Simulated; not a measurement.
{"formula": "NbNiAs", "space_group": "Pnma", "property": "Seebeck coefficient against doping and temperature", "of": {"carriers": "electrons"}, "method": {"name": "Boltzmann equation at a constant relaxation time, on HSE06's bands with spin–orbit coupling, as our own script fitted them to its levels and r²SCAN's", "program": "The DFT code and BoltzTraP2 26.3.1", "known_error": "In our tests on five undoped semimetals at 300 K, it had the wrong sign in two, and missed the measured coefficients by 8 to 79 μV/K, while it gave another, Fe₂VAl, a false gap of about 1 eV. In later tests with the DFT code on ScAs and WSi₂, whose bands overlap by over 1 eV, it had the right signs, and missed their small coefficients by up to 7 μV/K. Our only test on a doped crystal whose bands overlap by over 0.1 eV in r²SCAN was Cu₃SbSe₄, which is really a semiconductor, and there it missed measured coefficients by up to 370 μV/K."}, "notes": ["BoltzTraP2 interpolated the bands from 798 k-points that symmetry leaves distinct, and misses further points near the edges by about 7 meV.", "Each mass is that of one parabolic band with as many electrons and the same conductivity or Seebeck coefficient. Those are of the electrons alone, and count the undoped crystal's own among them.", "The values without an axis are for grains of all orientations side by side.", "While one sign of carrier conducts, the coefficient depends on how the relaxation time changes with energy, and not on its length. The second set of values has scattering in proportion to the density of states, which in doped crystals missed measurements by more, nearly always falling short, and sometimes had the wrong sign. Among undoped semimetals it had the measured sign in CoSi, NbP, NbAs, TaAs and ScAs, but on r²SCAN's bands not in Fe₂VAl.", "Doping only moves the Fermi level in the static crystal's bands, which is crude at 10²¹ per cm³. Phonon drag and polarons are left out, and whether the crystal can be so doped or so heated isn't calculated."], "caution": "Some of these results are doubtful; see the notes after them.", "values": {"net_doping_per_cm3": [1e+18, 1e+19, 1e+20, 1e+21], "seebeck_coefficient_microvolt_per_K": {"300 K": [12, 11, 5, -40], "600 K": [9, 9, 1, -54], "900 K": [3, 3, -3, -48]}, "seebeck_coefficient_with_scattering_by_density_of_states_microvolt_per_K": {"300 K": [-14, -14, -12, 12], "600 K": [-12, -12, -10, 10], "900 K": [-9, -9, -8, 6]}, "seebeck_coefficient_by_axis_microvolt_per_K": {"a": {"300 K": [6, 6, -3, -39], "600 K": [3, 2, -7, -58], "900 K": [-1, -2, -8, -53]}, "b": {"300 K": [2, 1, -5, -39], "600 K": [-8, -9, -16, -56], "900 K": [-16, -17, -22, -55]}, "c": {"300 K": [25, 25, 21, -42], "600 K": [30, 30, 23, -48], "900 K": [25, 24, 19, -34]}}, "conductivity_over_relaxation_time_1e18_per_ohm_m_s": {"300 K": [80, 80, 79, 120], "600 K": [93, 93, 93, 120], "900 K": [110, 110, 110, 130]}, "conductivity_over_relaxation_time_by_axis_1e18_per_ohm_m_s": {"a": {"300 K": [77, 77, 77, 130], "600 K": [94, 94, 94, 130], "900 K": [120, 120, 120, 140]}, "b": {"300 K": [74, 74, 75, 130], "600 K": [87, 87, 88, 120], "900 K": [100, 100, 100, 130]}, "c": {"300 K": [90, 89, 85, 100], "600 K": [100, 100, 97, 110], "900 K": [120, 120, 120, 120]}}, "undoped_seebeck_coefficient_microvolt_per_K": {"300 K": 12, "600 K": 9, "900 K": 3}, "undoped_seebeck_coefficient_with_scattering_by_density_of_states_microvolt_per_K": {"300 K": -14, "600 K": -12, "900 K": -9}, "undoped_seebeck_coefficient_by_axis_microvolt_per_K": {"a": {"300 K": 6, "600 K": 3, "900 K": -1}, "b": {"300 K": 2, "600 K": -8, "900 K": -16}, "c": {"300 K": 25, "600 K": 30, "900 K": 25}}, "undoped_conductivity_over_relaxation_time_1e18_per_ohm_m_s": {"300 K": 80, "600 K": 94, "900 K": 110}, "undoped_conductivity_over_relaxation_time_by_axis_1e18_per_ohm_m_s": {"a": {"300 K": 77, "600 K": 94, "900 K": 120}, "b": {"300 K": 74, "600 K": 87, "900 K": 100}, "c": {"300 K": 90, "600 K": 100, "900 K": 120}}, "undoped_carriers_of_each_sign_per_cm3": {"300 K": 2.3e+20, "600 K": 3.4e+20, "900 K": 5.2e+20}, "fermi_level_above_the_conduction_band_bottom_eV": {"300 K": [0.24, 0.24, 0.26, 0.4], "600 K": [0.25, 0.25, 0.26, 0.38], "900 K": [0.26, 0.26, 0.27, 0.36]}, "conductivity_mass_in_electron_masses": {"300 K": [0.16, 0.16, 0.17, 0.24], "600 K": [0.19, 0.19, 0.2, 0.26], "900 K": [0.24, 0.24, 0.25, 0.31]}, "seebeck_mass_in_electron_masses": {"300 K": [0.71, 0.71, 0.77, 1.5], "600 K": [0.93, 0.93, 0.97, 1.4], "900 K": [1.1, 1.1, 1.2, 1.4]}, "highest_power_factor_over_relaxation_time_1e10_W_per_m_K2_s": {"300 K": 19, "600 K": 36, "900 K": 29}, "doping_at_that_power_factor_per_cm3": {"300 K": 1e+21, "600 K": 1e+21, "900 K": 1e+21}, "seebeck_coefficient_at_that_power_factor_microvolt_per_K": {"300 K": -40, "600 K": -54, "900 K": -48}, "overlap_of_these_bands_eV": 0.38}, "structure": {"cell": {"a": 6.315, "b": 3.699, "c": 7.259}, "sites": [["Nb", "4c", 0.0166, 0.25, 0.1636], ["Ni", "4c", 0.1613, 0.25, 0.5749], ["As", "4c", 0.2902, 0.25, 0.8813]], "relaxed_in": "r²SCAN", "starting_structure": "a calculated one from the Materials Project"}, "ground_state": {"method": "r²SCAN", "program": "dft", "energy_above_hull_meV_per_atom": 0, "magnetic_order": "none"}, "notes_on_the_results": {"notes": ["The bands are r²SCAN's, corrected by a fit to HSE06's own levels at 66 k-points. Near the edges the fit misses a point that is left out of it by about 24 meV, on average.", "The bands have an overlap of 0.38 eV, against an overlap of 0.33 eV in r²SCAN with spin–orbit coupling. A narrow gap or an overlap can change much with the method, and these results with it.", "Within 0.3 eV of their bottom, the conduction bands have minima at a point near k = (0.5, 0.17, 0.5) (2 valleys, shared by 2 bands), at a point near k = (0, 0.22, 0) (2 valleys, 0.06 eV higher), at a point near k = (0, 0.07, 0.1) (4 valleys, 0.26 eV higher), at a point near k = (0.33, 0, 0.12) (2 valleys, 0.27 eV higher) and further off at other points. Here k is in the reciprocal axes of the conventional cell. Valleys with a barrier of under 15 meV between them count as one.", "If the real crystal has a gap, even HSE06 may leave it too narrow or closed, since the structure was relaxed without one, which can move the bonds that set it.", "The undoped crystal's own electrons and holes change the coefficient by 10 μV/K or more up to 10²⁰ per cm³ at 300 K, up to 10²¹ at 600 K and up to 10²¹ at 900 K, and the second set's often at heavier doping and lower temperature too. Those values, of which some even have their sign reversed, hang on the overlap, and on giving electrons and holes the same relaxation time.", "The undoped values hang on the overlap, and the coefficient above all on the assumption that electrons and holes have the same relaxation time. At 300, 600 and 900 K the two sets disagree even in its sign, so the bands alone don't settle it.", "The highest power factor is sought among the dopings of 10¹⁷ to 10²¹ per cm³ that give the coefficient the carriers' own sign, and leave the Fermi level within 0.5 eV of the overlap. At 300, 600 and 900 K it is still rising at one of those limits. At 300, 600 and 900 K its coefficient is under 100 μV/K in size, so the carriers' own conduction of heat would leave a poor thermoelectric."]}, "run_times": {"this_property": ["r²SCAN+SOC single point with band energies, 17 runs (12 atoms, 320 k-points): from 30 s (bands at 4 k-points) to 65 s (bands at 67 k-points) on 16 vCPUs (AMD EPYC), summing to 12 min.", "Gaussian-process model of a hybrid's correction to the bands, 5 runs: 3 to 5 s each on 4 vCPUs (AMD EPYC), summing to 18 s.", "HSE06+SOC single point with band energies, 9 runs (12 atoms, 45 k-points, bands at 6 k-points, light settings): 4.3 to 5.1 min each on 32 vCPUs (AMD EPYC), summing to 43 min.", "BoltzTraP2, band interpolation and Boltzmann transport (12 atoms, 12 bands, 798 irreducible k-points): 35 s on 4 vCPUs (AMD EPYC).", "BoltzTraP2, band interpolation and search for valleys (12 atoms, 12 bands, 798 irreducible k-points): 26 s on 4 vCPUs (AMD EPYC).", "Together these used 26 vCPU-hours."]}}